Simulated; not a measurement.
{"formula": "LiCaCoH6", "space_group": "F-43m", "property": "orbital make-up of the electronic states", "method": {"name": "r²SCAN, with Löwdin's projections of the states", "program": "our DFT code", "known_error": "In our tests on 61 crystals, our DFT code and VASP agreed within 0.05 eV on a centre and 1 point on a share nine times in ten, but another choice of orbitals often changes a share by 10 to 60% of itself, and typically moves a centre by 0.1 eV, or by 0.3 for an early metal's d and 0.7 for a metal's p."}, "notes": ["Our DFT code projects the states on free atoms' orbitals, made orthogonal by Löwdin's method, and our own script averages over energy, so counts and shares are approximate.", "A shell's centre is the mean energy of the middle 80% of its filled states, over all its element's atoms, and its marks are the means around their 10% and 90% points. Its count includes its share of the bonds, so a formally empty shell has one too.", "Energies are from the valence-band top, and states are counted down to −12 eV. A shell may have gaps between its marks, so its centre is a mean and needn't be a level. Weight in a distant band can pull a mark far out, and the centre too.", "The shares of the highest filled and the lowest empty state are means over any states that are degenerate with them. Those within 0.3 eV can differ, since a flatter band nearby can outweigh that state.", "The rest of the states lies in shells that aren't named, such as most elements' outer s, or in no orbital, as between the atoms. Most metals' empty p shells aren't projected on, so their neighbours' counts and shares take in part of that weight.", "The empty d shell of Ca is projected on for the shares, and not for the counts.", "The d shell of Ca is wide enough to take in part of the neighbours' states, so its weight in the filled states can be too high.", "The remaining notes are on the crystal's structure and ground state.", "The gap in r²SCAN is typically 20 to 30% too narrow, by our tests."], "structure": {"cell": {"a": 6.75}, "sites": [["Li", "4a", 0, 0, 0], ["Ca", "4b", 0.5, 0.5, 0.5], ["Co", "4c", 0.25, 0.25, 0.25], ["H", "24g", 0.024, 0.25, 0.25]], "relaxed_in": "r²SCAN", "starting_structure": "a calculated one, made by putting other elements into a structure from the Materials Project or the Crystallography Open Database and relaxing it with the learned potential PET-OMat"}, "values": {"filled_shells": {"Co 3d": {"electrons_per_atom": 8.0, "centre_eV": -0.64, "lower_mark_eV": -2.9, "upper_mark_eV": 0.0}, "H 1s": {"electrons_per_atom": 1.4, "centre_eV": -2.56, "lower_mark_eV": -5.3, "upper_mark_eV": -1.3}}, "shares_within_0.3_eV_of_the_valence_band_top_percent": {"Co 3d": 95, "Ca 3d": 2, "H 1s": 1, "the rest": 2}, "shares_within_0.3_eV_of_the_conduction_band_bottom_percent": {"Co 3d": 50, "H 1s": 23, "Ca 3d": 22, "the rest": 5}, "shares_of_the_highest_filled_state_percent": {"Co 3d": 97, "Ca 3d": 2, "the rest": 1}, "shares_of_the_lowest_empty_state_percent": {"Co 3d": 53, "H 1s": 21, "Ca 3d": 21, "the rest": 5}}, "ground_state": {"method": "r²SCAN", "program": "our DFT code", "energy_above_hull_meV_per_atom": 0, "magnetic_order": "none"}, "run_times": {"this_property": ["Our DFT code, r²SCAN single point with density of states, 2 runs (9 atoms, 7×7×7 k-mesh, 14×14×14 k-mesh for the density of states): 9 to 14 s each on 4 vCPUs.", "Of these, the runs added for the analysis of the shells (methods run: r²SCAN) used 36 vCPU-seconds.", "Of these, the runs added for the analysis of the band edges (methods run: r²SCAN) used 56 vCPU-seconds.", "A calculation may also rest on runs that weren't added for it."]}}